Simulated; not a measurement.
{"formula": "Mn3Co", "space_group": "Cmcm", "property": "magnetic ground state among collinear orders", "method": {"name": "r²SCAN", "program": "dft", "known_error": "On metals of V to Ni other than oxides and halides in our tests, it told rightly whether a magnet has a net moment or is an antiferromagnet in 82 of 96, made strong magnets' net moments 14% too large on average, and gave moments to 13 of 22 that have no magnetic order. Its competing phases and elements may have used one too. Put on one zero, their energies agreed within 0.13 meV per atom in nine of ten, but about one magnetic run in fifty ended in another state."}, "notes": ["The moments are spins alone, and a site's is that within a sphere whose radius is about 0.4 of its atom's shortest bond.", "A label such as Mn2 counts that element's sites, in the structure's order.", "Moments that are too large can reverse the polarisation's sign, as they do in iron.", "r²SCAN puts the magnetic metals Cr, Fe and Co too low in energy beside many of their compounds, so one that has been made can seem unstable, most of all where that element is among its competing phases.", "In our tests r²SCAN made most magnetic metals' net moments too large, a few by over half. A weak moment can be several times too large, and even a large one may not be real.", "r²SCAN's large moments on Mn made several metals' volumes over 5% too large in our tests."], "caution": "Some of these results are doubtful; see the notes after them.", "values": {"magnetic_order": "ferrimagnetic", "kind_of_order_is_decided_in_this_method": true, "net_moment_μB_per_formula_unit": 4.47, "magnetisation_T": 1.01, "site_moments_μB": {"Mn2": 3.35, "Mn1": -3.59, "Co": 1.55}, "spin_polarisation_at_fermi_level_percent": -6, "list_of_orders": [{"order": "the ground state's order (spins opposed in 2/3 of the Mn–Mn pairs at 2.59 Å and 1/3 of the Co–Mn pairs at 2.65 Å)", "energy_meV_per_magnetic_atom": -166}, {"order": "spins opposed in 2/3 of the Mn–Mn pairs at 2.59 Å and 2/3 of the Co–Mn pairs at 2.65 Å (1.0 μB on Co)", "energy_meV_per_magnetic_atom": -32}, {"order": "spins opposed in none of the Mn–Mn pairs at 2.59 Å and all of the Co–Mn pairs at 2.65 Å (0.8 μB on Co)", "energy_meV_per_magnetic_atom": -8.8}, {"order": "parallel spins", "energy_meV_per_magnetic_atom": 0}]}, "structure": {"cell": {"a": 5.593, "b": 8.612, "c": 4.277}, "sites": [["Mn", "4c", 0, 0.147, 0.25], ["Mn", "8g", 0.2479, 0.3882, 0.25], ["Co", "4c", 0, 0.6324, 0.25]], "relaxed_in": "r²SCAN", "starting_structure": "a calculated one from the Materials Project"}, "ground_state": {"method": "r²SCAN", "program": "dft", "energy_above_hull_meV_per_atom": 64}, "notes_on_the_results": {"notes": ["By their coarse meshes of k-points, the list's energies can be several meV off.", "The polarisation is averaged over about 0.1 eV, and is negative since it favours the minority spin.", "The crystal's relaxation began in space group P6_3/mmc with 8 atoms in the primitive cell, and didn't keep that symmetry.", "Spins are opposed in all of the Mn1–Mn2 pairs at 2.50 Å and in none of the Co–Mn2 pairs at 2.52 Å.", "This is the lowest state found from 49 collinear starts. The list's distances and energies, per Mn or Co atom, are from rougher runs with fewer k-points, on one structure from earlier in the search, far from the final one. With the two compared states relaxed and with the full k-points, this state lies 245 meV per Mn or Co atom below parallel spins.", "By our own fit to the orders' energies, the couplings compete. So a non-collinear order, which this search leaves out, may be lower."]}}